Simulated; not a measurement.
{"defect": "a vacancy of Si", "passivant": "4 H", "place": "3.0 Å into the Si from interface 1, the upper (001) face of Si under SiO₂", "stack": "HfO₂/SiO₂ on Si(001)", "series": ["H at one Si vacancy (at Si77, a vacancy of Si) in a stack of HfO₂/SiO₂ on Si(001), by the number of passivating atoms", "4 H, at the vacancy that Si77 leaves in a stack of HfO₂/SiO₂ on Si(001), and in stacks of the same bonding, by the channel's share of Ge"], "model": "The clean cell has 289 atoms and is 10.9 × 10.9 Å in the plane. It repeats 16 Å of Si, 6 Å of amorphous SiO₂, 10 Å of amorphous HfO₂ and 6 Å of amorphous SiO₂, with no vacuum. The cell is a periodic stack of 16 Å of Si(001), at its own r²SCAN lattice in the plane, and 10 Å of amorphous HfO₂, of about 9.5 g/cm³, with 6 Å of amorphous SiO₂ between them on each side. The channel's two faces have 24 Si–O and 4 Si–H bonds, and 2 Si–Si between their own atoms. The film has just enough oxygen to close every shell. The learned potentials NEP89 and PET-MAD melted the film and cooled it over about 160 ps, with restraints that kept the faces' chosen bonds, the layers and a small dipole, and kept it from crystallising. It was chosen from several such quenches for a clean gap and a weak field in the channel, in r²SCAN. r²SCAN made and undid 24 defects in it, to let it settle, and relaxed its atoms and its period. A real interface has many local structures, and this is only one model.", "method": "Plane-wave PAW DFT in our DFT code, with waves that fade out about a cutoff of 510 eV and end at 561, the one k-point (¼, ¼, ¼) and 0.01 eV of Gaussian smearing. The meta-GGA r²SCAN and the screened hybrid HSE06 each relaxed all the atoms, at a fixed lattice. The learned potential PET-MAD, which knows no charge, relaxed 68 starts of the bare defect and 56 with the passivant, and proposed their forms. Rough neutral single points, and then the relaxed states' orbitals, suggested which charges could be stable with the Fermi level between about -0.3 and 1.4 eV on HSE06's scale below. No charge past ±4 was tried, nor past ±2 in a cell that differs from the clean one only by an O atom or an added H. r²SCAN relaxed the likeliest forms, and any that were built by rule, with the charge +2, +1, 0, −1, −2, −3 or −4 when bare and +2, +1 or 0 with the passivant. In each charge that the bare defect or the passivated one held, it also relaxed any new form among the lowest two that another learned potential found from those forms and 32 or more distortions. For the bare and the passivated defect that search had two rounds, whose starts and forms are counted together, repeats included. The second had more and other distortions, and handed up to twice as many forms to r²SCAN. HSE06 relaxed the lowest of them, and further starts. Each charge's lowest state was then solved again with a free spin and a search for lower electronic states. A charge counts only if it stays at the defect, and its periodic images are removed by this study's own solution of Komsa and Pasquarello's model for layered dielectrics. The single points are only of the charges that HSE06 holds. So small a cell can't show a shallow level. A layer's band edges are calculated apart, in the same functional on a k-mesh, and lined up by the potential at its inner atoms. They are the bulk material's, and lack a thin layer's confinement, though a monolayer's are those of the lone sheet. A crystal's have r²SCAN's shift from spin–orbit coupling, which nothing else has, and a glass's lie in the tails of its bands. No energy has vibrations or temperature.", "known_errors": "Against 10 measured activation energies of H₂'s reaction with dangling bonds and of the H's loss, with zero-point terms, HSE06 was 0.35 eV off on average (16% of their size). That missed our marks, but beat predicting no change between like cases. The others' mean misses were: HISS 0.36 eV (17%), r²SCAN 0.39 eV (18%). At the Si and Ge of a channel, its barriers counted from H₂ in the gas were on average 0.33 eV too low (21%), and its energies to free an H atom 0.48 eV too high (18%). Some of the measured barriers count from H₂ dissolved in the oxide, which could move that first error by 0.1 eV (6%) either way. Those are all in Si, SiGe, SiC or SiO₂, and no other material's, passivant's or step's energy was checked. r²SCAN's anharmonic X–H stretches were on average 2.6% from 12 measured ones, some of them on free surfaces. That failed our check, as it did no better between like cases than predicting no change. Against 10 measured levels of dangling bonds at Si and SiC under SiO₂, HSE06 was 0.58 eV off on average (28% of the gap). That failed our check, as it did no better between like cases than predicting no change. On Si its +1/0 levels were on average 0.31 eV too low (28%), and its 0/−1 levels 0.13 eV too high (12%). On SiC those of a C adatom over a second-layer C, which may not be the measured centre, were 2.01 eV too high (62%). Against 46 measured levels of main-group defects in bulk crystals, placed in the middle of such stacks' channels, HSE06 gave a value for 43, and was 0.13 eV off on average (7% of the gap). That missed our marks, but beat predicting no change between like cases. Against 24 measured levels of transition metals placed likewise, HSE06 was 0.18 eV off on average (13% of the gap). That passed our check. Against 9 measured levels in insulators, which are less surely assigned, HSE06 gave a value for 7, and was 0.54 eV off on average (8% of the insulator's calculated gap), mostly too low. That missed our marks, but beat predicting no change between like cases. Against 36 measured valence offsets at insulators, HSE06 was 0.73 eV off on average (36% of their size), mostly too low. That missed our marks, but beat predicting no change between like cases. HSE06's isotropic hyperfine couplings were a median of 22% from 9 measured ones. That missed our marks, but beat predicting no change between like cases. This stack's HSE06 barrier for holes from Si into amorphous SiO₂, as a mean over its interfaces, is 0.61 eV (14%) under the median of 4 laboratories' measurements. This stack's HSE06 barrier for holes from amorphous HfO₂ into amorphous SiO₂, as a mean over its interfaces, is 0.54 eV (53%) under the median of 2 laboratories' measurements. This stack's HSE06 barrier for electrons from the valence edge of Si into amorphous SiO₂, as a mean over its interfaces, is 0.63 eV (15%) under the median of 2 laboratories' measurements. A 4×4 k-mesh moved r²SCAN's formation energies of seven defects by up to 0.03 eV (about 1%) in a stack on Si that is 12 Å wide, and a Si vacancy's by 0.18 eV (about 5%) in one of 11 Å. The search for forms had one round unless the method says two, and it can miss a lower one, above all in a glass. After one round, a harder search put some charge over 0.1 eV lower in r²SCAN in 18 of 70 random defects, by 0.55 eV on average (19% of those formation energies) and up to 1.3. After two, a third round did so in 8 of 50 others, by 0.47 eV on average (23% of those formation energies) and up to 1.0. A state with fewer than two unpaired electrons had our DFT code's light search for lower electronic states, and its standard one lowered none of 180 such states. In 139 defects, VASP's r²SCAN levels on the same structures differed by 0.02 eV on average (0.8% of the first layer's HSE06 gap). In 73 cases drawn at random, a wider search from another seed found a passivated form over 0.1 eV lower in r²SCAN for 21, by up to 3.44 eV (74% of its binding energy). In 69 cases, VASP's r²SCAN binding energy on the same structures differed by 0.03 eV on average (0.5%).", "notes": ["The lone interstitial: In HSE06's charge +1 it brings the new bonds Si47–H290 and Si52–H290. In HSE06's charge −1 it brings the new bond Si52–H290.", "Bare: In r²SCAN charge +1 lies 0.48 eV lower, by its relaxation alone, once the defect has moved to a site nearby, which isn't counted here.", "Bare: In r²SCAN charge 0 lies 0.45 eV lower, by its relaxation alone, once the defect has moved to a site nearby, which isn't counted here.", "Bare: In r²SCAN charge −1 lies 0.15 eV lower, by its relaxation alone, once the defect has moved to a site nearby, which isn't counted here.", "With the passivant: Other charges were tried only in r²SCAN, which gave none that HSE06 took up. This cell can't show a shallow level.", "Bare: In a separate study of the same states, a cell of twice the area moved HSE06's level +1/0 by -0.19 eV (17% of the gap) and 0/−1 by +0.15 eV (13% of the gap). So the levels aren't converged to better than that."], "conventions": "Edges, levels and orbitals count from each functional's own valence edge of Si, where that layer comes nearest to the bare defect, though a lone interstitial inside that layer counts from the edge at its own place. A built-in field makes that edge vary with depth, which moves any energy that changes the charge. A binding energy is what it takes to remove the passivant, and a reaction energy is negative where passivation gives energy off. An energy at an edge or at mid-gap has the Fermi level there in Si, and each defect in its lowest held charge. Atoms keep their numbers in the clean stack, added ones follow those, and z runs across the layers. Each near atom is at its periodic image nearest the defect, so a bond may cross the cell's edge. An IAO charge is an atom's charge in our DFT code's intrinsic atomic orbitals.", "band_edges_eV": {"HSE06": {"Si": {"valence": 0.0, "conduction": 1.13}, "amorphous SiO₂": {"valence": -3.96, "conduction": 3.51}, "amorphous HfO₂": {"valence": -3.2, "conduction": 2.35}}, "HISS": {"Si": {"valence": 0.0, "conduction": 1.41}, "amorphous SiO₂": {"valence": -4.45, "conduction": 4.09}, "amorphous HfO₂": {"valence": -3.63, "conduction": 2.72}}, "TASK": {"Si": {"valence": 0.0, "conduction": 1.0}, "amorphous SiO₂": {"valence": -3.74, "conduction": 4.76}, "amorphous HfO₂": {"valence": -2.94, "conduction": 2.38}}, "r²SCAN": {"Si": {"valence": 0.0, "conduction": 0.76}, "amorphous SiO₂": {"valence": -3.36, "conduction": 3.0}, "amorphous HfO₂": {"valence": -2.68, "conduction": 1.76}}, "G₀W₀ from HSE06, in the bulk crystal, on HSE06's scale, with no like correction to the defect's levels": {"known_error": "G₀W₀'s edges aren't shown to be better than the hybrids'. It has no vertex terms or vibrations, its gap of Si is 1.41 eV, or 26% over the 1.12 measured at room temperature, and a start from r²SCAN made seven crystals' gaps 6 to 15% narrower.", "Si": {"valence": -0.55, "conduction": 0.86}}}, "binding_energy_eV": {"against 4 free H atoms": {"with both in charge 0": {"HSE06": 12.38, "HISS": 13.09, "r²SCAN": 12.56}, "at the valence edge": {"HSE06": 12.28, "HISS": 12.68, "r²SCAN": 12.51}, "at mid-gap": {"HSE06": 12.38, "HISS": 13.09, "r²SCAN": 12.53}, "at the conduction edge": {"HSE06": 11.7, "HISS": 12.42, "r²SCAN": 12.08}}, "against 4 separate atoms of interstitial H, as found at one place 6.5 Å into the Si": {"at the valence edge, where HSE06 gives that the charge +1": {"HSE06": 6.55, "r²SCAN": 7.26}, "at mid-gap, where HSE06 gives that the charge +1": {"HSE06": 8.91, "r²SCAN": 8.79}, "at the conduction edge, where HSE06 gives that the charge −1": {"HSE06": 7.77, "r²SCAN": 8.31}}}, "reaction_energy_at_mid-gap_eV": {"exchanging atoms with H₂ molecules": {"HSE06": -3.32, "HISS": -4.05, "r²SCAN": -3.19}}, "effect on the gap of Si": {"bare, it has a deep level in the gap; with the passivant, it is neutral across the gap": ["HSE06", "HISS", "r²SCAN"]}, "lowest_held_charges_as_the_Fermi_level_rises_through_that_gap": {"bare": {"HSE06": ["+1", "0", "−1", "−2"], "HISS": ["+1", "0", "−1"], "TASK": ["0", "−1", "−2"], "r²SCAN": ["+1", "0", "−1", "−2"]}, "passivated": {"HSE06": ["0"], "HISS": ["0"], "r²SCAN": ["0"]}}, "charge_transition_levels_eV": {"bare": {"−1/−2": {"HSE06": 0.95, "HISS": 1.42, "TASK": 0.68, "r²SCAN": 0.68}}, "passivated": "No deep level was found."}, "agreement_of_the_functionals": {"spread_of_the_binding_energy_at_mid-gap": "0.71 eV, or 6% of HSE06's binding energy", "all_give_the_reaction_with_the_elements_one_sign": true, "all_give_one_effect_on_the_gap": true}, "bare_at_mid-gap_in_HSE06": [{"charge": "0", "net_spin_moment_mu_B": 0, "atoms": [{"atom": "Si69", "bonds_angstrom": {"Si61": 2.363, "Si78": 2.389, "Si62": 2.548}, "bond_angles_degrees": [95.6, 102.5, 109.7], "iao_charge": 0.02, "iao_charge_in_the_clean_stack": 0.0}, {"atom": "Si82", "bonds_angstrom": {"Si74": 2.355, "Si93": 2.387, "Si90": 2.524}, "bond_angles_degrees": [92.3, 96.0, 98.5], "iao_charge": -0.14, "iao_charge_in_the_clean_stack": -0.1}, {"atom": "Si85", "bonds_angstrom": {"Si80": 2.373, "Si95": 2.409, "Si94": 2.531}, "bond_angles_degrees": [91.3, 100.0, 101.4], "iao_charge": -0.22, "iao_charge_in_the_clean_stack": -0.18}, {"atom": "Si66", "bonds_angstrom": {"Si63": 2.354, "Si76": 2.376, "Si58": 2.55}, "bond_angles_degrees": [96.9, 100.5, 109.4], "iao_charge": 0.03, "iao_charge_in_the_clean_stack": 0.01}], "distances_across_the_defect_angstrom": {"Si69–Si82": 2.84, "Si85–Si66": 2.88, "Si69–Si85": 3.51, "Si82–Si66": 3.54, "Si82–Si85": 3.54, "Si69–Si66": 3.64}, "largest_move_of_a_host_atom_angstrom": {"within 5 Å": 0.55, "beyond": 0.29}, "localised_orbitals": [{"eV": 1.09, "spin": "both", "filling": 0.0, "share_on_the_near_atoms": 0.67, "largest_shares": {"Si66": 0.17, "Si85": 0.16, "Si58": 0.06, "Si82": 0.04}}, {"eV": 1.23, "spin": "both", "filling": 0.0, "share_on_the_near_atoms": 0.64, "largest_shares": {"Si69": 0.17, "Si82": 0.13, "Si62": 0.07, "Si66": 0.05}}], "included_correction_for_periodic_images_eV": 0.0}], "passivated_in_HSE06": [{"charge": "0", "net_spin_moment_mu_B": 0, "atoms": [{"atom": "H290", "bonds_angstrom": {"Si69": 1.469}, "iao_charge": -0.09}, {"atom": "H291", "bonds_angstrom": {"Si82": 1.473}, "iao_charge": -0.09}, {"atom": "H292", "bonds_angstrom": {"Si85": 1.474}, "iao_charge": -0.09}, {"atom": "H293", "bonds_angstrom": {"Si66": 1.475}, "iao_charge": -0.09}, {"atom": "Si69", "bonds_angstrom": {"H290": 1.469, "Si61": 2.338, "Si62": 2.35, "Si78": 2.353}, "bond_angles_degrees": [103.6, 106.7, 107.1, 110.0, 112.5, 116.1], "iao_charge": 0.1, "iao_charge_in_the_clean_stack": 0.0}, {"atom": "Si82", "bonds_angstrom": {"H291": 1.473, "Si90": 2.331, "Si93": 2.335, "Si74": 2.348}, "bond_angles_degrees": [102.7, 102.9, 109.4, 110.9, 111.8, 118.4], "iao_charge": 0.02, "iao_charge_in_the_clean_stack": -0.1}, {"atom": "Si85", "bonds_angstrom": {"H292": 1.474, "Si94": 2.343, "Si80": 2.353, "Si95": 2.355}, "bond_angles_degrees": [103.5, 106.5, 107.8, 108.1, 109.0, 121.2], "iao_charge": -0.08, "iao_charge_in_the_clean_stack": -0.18}, {"atom": "Si66", "bonds_angstrom": {"H293": 1.475, "Si76": 2.334, "Si63": 2.339, "Si58": 2.354}, "bond_angles_degrees": [103.3, 105.9, 110.0, 110.3, 112.4, 114.3], "iao_charge": 0.11, "iao_charge_in_the_clean_stack": 0.01}], "distances_across_the_defect_angstrom": {"Si69–Si66": 4.16, "Si69–Si82": 4.16, "Si85–Si66": 4.26, "Si69–Si85": 4.27, "Si82–Si66": 4.27, "Si82–Si85": 4.31}, "new_bonds_angstrom": {"Si66–H293": 1.47, "Si69–H290": 1.47, "Si82–H291": 1.47, "Si85–H292": 1.47}, "largest_move_of_a_host_atom_angstrom": {"within 5 Å": 0.27, "beyond": 0.1}, "included_correction_for_periodic_images_eV": 0.0, "near_atoms_angstrom": {"H290": [0.58, -0.53, -0.81], "H292": [0.57, 0.64, 0.74], "H291": [-0.38, -0.77, 0.81], "H293": [-0.75, 0.64, -0.68], "Si82": [-1.49, -1.56, 1.38], "Si69": [1.43, -1.44, -1.59], "Si85": [1.47, 1.56, 1.45], "Si66": [-1.51, 1.51, -1.6], "Si74": [-2.71, -2.64, -0.32], "Si78": [2.63, -2.74, -0.04], "Si80": [2.68, 2.78, -0.16], "Si90": [-3.1, -0.2, 2.37], "Si76": [-2.77, 2.84, -0.16], "Si62": [2.7, 0.0, -2.94], "Si61": [0.0, -2.72, -2.92], "Si63": [-0.03, 2.76, -2.91], "Si94": [3.12, 0.29, 2.52], "Si58": [-2.78, 0.07, -2.95], "Si95": [0.18, 3.13, 2.64], "Si93": [-0.63, -3.34, 2.62], "Si81": [-4.14, 1.33, 0.96], "Si87": [1.3, -4.11, 1.42], "O101": [-2.69, 0.65, 3.69], "O105": [2.54, -0.51, 3.83], "H104": [-0.33, -2.97, 4.03]}}], "hydrogen's_vibrations_in_r²SCAN": {"charge": "0", "stretches_with_only_that_bond's_atoms_moving_per_cm": [{"bond": "Si66–H293", "length_angstrom": 1.474, "with_H": {"harmonic": 2275, "anharmonic_fundamental": 2208}, "with_D": {"harmonic": 1637, "anharmonic_fundamental": 1602}}], "harmonic_modes_of_its_H_with_all_other_atoms_held_per_cm": [481, 511, 540, 593, 601, 606, 625, 672, 2224, 2238, 2243, 2286], "their_zero_point_energy_eV": {"H": 0.844, "D": 0.597}}, "charges_tried_and_not_held_with_the_passivant": {"r²SCAN": {"+2": "a hole lay in the stack's own filled states, wholly or in part", "+1": "a hole lay in the stack's own filled states, wholly or in part"}}, "run_times": ["r²SCAN relaxation in our DFT code, 64 runs (288 to 290 atoms): 127 to 3,542 s each on 16 vCPUs (AMD EPYC, Intel Xeon).", "search of the defect's forms with the learned potential PET-MAD, 6 runs (288 to 292 atoms): 258 to 848 s each on 16 vCPUs (AMD EPYC, Intel Xeon).", "r²SCAN single point with a search for lower states in our DFT code, 4 runs (289 to 290 atoms): 184 to 279 s each on 32 vCPUs (AMD EPYC).", "r²SCAN rough single points on the proposed forms in our DFT code, 15 runs (288 to 292 atoms): 38 to 535 s each on 16 vCPUs (AMD EPYC, AMD EPYC 9R45, Intel Xeon, Intel Xeon 6975P-C).", "r²SCAN relaxation in our DFT code, 46 runs (288 to 292 atoms): 16 to 70 s each on one H100.", "relaxations with a learned potential, and not DFT, 18 runs (288 to 292 atoms): 6 to 14 s each on one shared H100.", "r²SCAN single point with a search for lower states in our DFT code, 10 runs (288 to 292 atoms): 20 to 56 s each on one H100.", "HSE06 relaxation in our DFT code, 4 runs (289 to 290 atoms): 290 to 1,132 s each on 32 vCPUs (AMD EPYC).", "HSE06 single point with a search for lower states in our DFT code, 7 runs (288 to 292 atoms): 66 to 117 s each on one H100.", "HSE06 relaxation in our DFT code, 8 runs (288 to 292 atoms): 24 to 80 s each on one H100.", "HISS single point with a search for lower states in our DFT code, 5 runs (288 to 292 atoms): 80 to 109 s each on one H100.", "HISS single point with a search for lower states in our DFT code (289 atoms): 100 s on one H200.", "TASK single point with a search for lower states in our DFT code, 4 runs (288 atoms): 24 to 34 s each on one H100.", "TASK single point with a search for lower states in our DFT code (289 atoms): 215 s on 32 vCPUs (AMD EPYC).", "r²SCAN displacements of hydrogen in our DFT code (292 atoms): 2,102 s on 16 vCPUs (Intel Xeon 6975P-C).", "HSE06 relaxation in our DFT code, 3 runs (290 atoms): 27 to 62 s each on one H200.", "HSE06 single point with a search for lower states in our DFT code, 3 runs (290 atoms): 68 to 81 s each on one H200."]}